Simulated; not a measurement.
{"series": "Metals through monolayer h-BN with no defect, at 2% biaxial tension", "what_changes": "the metal", "about": "These values are gathered from the members' own records, and the series may have further members that aren't given here. A pair of members is compared in the methods that have both. The methods disagree on it if two put it in opposite orders, each by more than any stated margin, and it's otherwise too close to tell if one is within that margin. Signs are counted likewise. A percentage is null where the mean size is within the margin. Agreement between methods doesn't show that they're right.", "quantities": [{"quantity": "the barrier for one neutral atom to pass through, from where it lands on the upper face (0 where it falls into the opening; a low one can hide a deep trap, as it leaves out the energy to get away), in eV", "methods_and_checks": ["Plane-wave PAW DFT in our DFT code, on a neutral, free-standing sheet. r²SCAN+rVV10 (in TaS₂ and NbS₂, rev-vdW-DF2) relaxed the minima and paths, which the learned potential PET-MAD-S 1.6 proposed, and the other functionals are single points at its structures. The barriers are unchecked, as we found no measured one for a metal's passage through a known opening. Against related measurements, mostly on supported sheets or bulk crystals, r²SCAN+rVV10 missed two of our marks. Taking a top under the free atom's energy plus 0.3 eV as passable, it gave 4 of 5 reported outcomes (3 of them inferred with DFT's help), but not the only one that was blocked, Au at bilayer silica. For K on graphene it gave a binding 46% (0.46 eV) stronger, and a height just over 7% lower, than those on graphite, against marks of 25% and 7%. It met our marks on 6 bond lengths in graphene's holes (1.2% off on average; 4 are EXAFS fits of N-doped carbon powders) and on adatoms' sites and magnetism (5 of 6 right, but not Co's site). The search can miss a lower path or minimum. A second one, with other random starts and twice the effort, moved 5 of 58 random cases' barriers by over 0.1 eV: one down by 0.4 eV (53%), and four up by 8 to 14%. Another learned potential led DFT to a barrier over 0.1 eV lower in 2 of 27 (by 4 to 5%), and to such a deeper minimum in 1 of 28 (by 7% of its binding). Cells about twice as large moved 10 barriers by 0.05 eV on average (1.5% of their mean, but 45% of the smallest), and their binding energies by up to 7%, though the cases that depend most on the k-mesh weren't among them. In 4 cases VASP, on the same structures, differed by up to 0.02 eV in the barrier (at most 8%) and up to 0.13 eV in the binding energy (29% of that one)."], "members": [{"member": "Li", "r²SCAN+rVV10": 5.98, "HSE06+rVV10": 6.05, "rev-vdW-DF2": 6.12, "RPBE": 6.22}, {"member": "Na", "r²SCAN+rVV10": 9.12, "HSE06+rVV10": 9.47, "rev-vdW-DF2": 9.23, "RPBE": 9.08}, {"member": "Al", "r²SCAN+rVV10": 5.56, "HSE06+rVV10": 5.82, "rev-vdW-DF2": 5.73, "RPBE": 5.6}, {"member": "Ti", "note": "In r²SCAN+rVV10 the cell's moment is 4 μB at the upper landing and 0 at the top, so the barrier assumes that the spin changes freely on the way.", "r²SCAN+rVV10": 4.9, "HSE06+rVV10": 5.11, "rev-vdW-DF2": 4.58, "RPBE": 4.58}, {"member": "Cr", "note": "In r²SCAN+rVV10 the cell's moment is 6 μB at the upper landing and 4 at the top, so the barrier assumes that the spin changes freely on the way.", "r²SCAN+rVV10": 5.59, "HSE06+rVV10": 5.98, "rev-vdW-DF2": 5.33, "RPBE": 5.54}, {"member": "Mn", "r²SCAN+rVV10": 5.59, "HSE06+rVV10": 6.26, "rev-vdW-DF2": 5.54, "RPBE": 5.87}, {"member": "Co", "note": "In r²SCAN+rVV10 the cell's moment is 3 μB at the upper landing and 1 at the top, so the barrier assumes that the spin changes freely on the way.", "r²SCAN+rVV10": 5.15, "HSE06+rVV10": 5.66, "rev-vdW-DF2": 4.55, "RPBE": 4.82}, {"member": "Ni", "r²SCAN+rVV10": 4.76, "HSE06+rVV10": 5.22, "rev-vdW-DF2": 4.99, "RPBE": 5.13}, {"member": "Cu", "r²SCAN+rVV10": 6.14, "HSE06+rVV10": 6.62, "rev-vdW-DF2": 6.31, "RPBE": 6.32}, {"member": "Mo", "note": "In r²SCAN+rVV10 the cell's moment is 6 μB at the upper landing and 0 at the top, so the barrier assumes that the spin changes freely on the way.", "r²SCAN+rVV10": 5.54, "HSE06+rVV10": 5.72, "rev-vdW-DF2": 4.53, "RPBE": 5.06}, {"member": "Ru", "r²SCAN+rVV10": 5.29, "HSE06+rVV10": 5.69, "rev-vdW-DF2": 5.03, "RPBE": 5.09}, {"member": "Rh", "r²SCAN+rVV10": 5.67, "HSE06+rVV10": 6.17, "rev-vdW-DF2": 5.53, "RPBE": 5.63}, {"member": "Pd", "r²SCAN+rVV10": 6.86, "HSE06+rVV10": 7.3, "rev-vdW-DF2": 6.8, "RPBE": 6.87}, {"member": "Ag", "r²SCAN+rVV10": 8.57, "HSE06+rVV10": 8.95, "rev-vdW-DF2": 8.57, "RPBE": 8.77}, {"member": "In", "r²SCAN+rVV10": 8.75, "HSE06+rVV10": 8.91, "rev-vdW-DF2": 8.89, "RPBE": 8.91}, {"member": "Ta", "note": "In r²SCAN+rVV10 the cell's moment is 3 μB at the upper landing and 1 at the top, so the barrier assumes that the spin changes freely on the way.", "r²SCAN+rVV10": 3.66, "HSE06+rVV10": 3.8, "rev-vdW-DF2": 3.43, "RPBE": 3.41}, {"member": "W", "note": "In r²SCAN+rVV10 the cell's moment is 6 μB at the upper landing and 2 at the top, so the barrier assumes that the spin changes freely on the way. The top is a crossing of two electronic states, and not a smooth saddle. Other functionals would put that crossing elsewhere, so their single points there are probably too low.", "r²SCAN+rVV10": 4.11, "HSE06+rVV10": 4.33, "rev-vdW-DF2": 3.51, "RPBE": 3.98}, {"member": "Ir", "note": "In r²SCAN+rVV10 the cell's moment is 3 μB at the upper landing and 1 at the top, so the barrier assumes that the spin changes freely on the way.", "r²SCAN+rVV10": 4.39, "HSE06+rVV10": 4.57, "rev-vdW-DF2": 3.98, "RPBE": 4.09}, {"member": "Pt", "r²SCAN+rVV10": 5.66, "HSE06+rVV10": 5.99, "rev-vdW-DF2": 5.67, "RPBE": 5.67}, {"member": "Au", "r²SCAN+rVV10": 8.0, "HSE06+rVV10": 8.27, "rev-vdW-DF2": 7.95, "RPBE": 8.06}], "agreement": {"margin": 0.1, "all methods": {"on_each_member's_sign": {"agree": 20, "disagree": 0}, "on_each_pair's_order": {"agree": 161, "disagree": 11, "too_close_to_tell": 18}}, "HSE06+rVV10 against r²SCAN+rVV10": {"on_each_member's_sign": {"agree": 20, "disagree": 0}, "on_each_pair's_order": {"agree": 169, "disagree": 3, "too_close_to_tell": 18}, "mean_difference": 0.33, "mean_absolute_difference_as_percent_of_the_mean_size": 5.5, "mean_absolute_difference_in_changes_between_members_as_percent_of_their_mean_size": 10.5}, "rev-vdW-DF2 against r²SCAN+rVV10": {"on_each_member's_sign": {"agree": 20, "disagree": 0}, "on_each_pair's_order": {"agree": 168, "disagree": 5, "too_close_to_tell": 17}, "mean_difference": -0.151, "mean_absolute_difference_as_percent_of_the_mean_size": 4.2, "mean_absolute_difference_in_changes_between_members_as_percent_of_their_mean_size": 20.7}, "RPBE against r²SCAN+rVV10": {"on_each_member's_sign": {"agree": 20, "disagree": 0}, "on_each_pair's_order": {"agree": 171, "disagree": 2, "too_close_to_tell": 17}, "mean_difference": -0.0295, "mean_absolute_difference_as_percent_of_the_mean_size": 3.1, "mean_absolute_difference_in_changes_between_members_as_percent_of_their_mean_size": 15.9}}}, {"quantity": "the atom's binding energy in the deepest minimum that was found at the opening with the sheet's atoms in their places, from the free atom (positive where it binds), in eV", "methods_and_checks": ["Plane-wave PAW DFT in our DFT code, on a neutral, free-standing sheet. r²SCAN+rVV10 (in TaS₂ and NbS₂, rev-vdW-DF2) relaxed the minima and paths, which the learned potential PET-MAD-S 1.6 proposed, and the other functionals are single points at its structures. The barriers are unchecked, as we found no measured one for a metal's passage through a known opening. Against related measurements, mostly on supported sheets or bulk crystals, r²SCAN+rVV10 missed two of our marks. Taking a top under the free atom's energy plus 0.3 eV as passable, it gave 4 of 5 reported outcomes (3 of them inferred with DFT's help), but not the only one that was blocked, Au at bilayer silica. For K on graphene it gave a binding 46% (0.46 eV) stronger, and a height just over 7% lower, than those on graphite, against marks of 25% and 7%. It met our marks on 6 bond lengths in graphene's holes (1.2% off on average; 4 are EXAFS fits of N-doped carbon powders) and on adatoms' sites and magnetism (5 of 6 right, but not Co's site). The search can miss a lower path or minimum. A second one, with other random starts and twice the effort, moved 5 of 58 random cases' barriers by over 0.1 eV: one down by 0.4 eV (53%), and four up by 8 to 14%. Another learned potential led DFT to a barrier over 0.1 eV lower in 2 of 27 (by 4 to 5%), and to such a deeper minimum in 1 of 28 (by 7% of its binding). Cells about twice as large moved 10 barriers by 0.05 eV on average (1.5% of their mean, but 45% of the smallest), and their binding energies by up to 7%, though the cases that depend most on the k-mesh weren't among them. In 4 cases VASP, on the same structures, differed by up to 0.02 eV in the barrier (at most 8%) and up to 0.13 eV in the binding energy (29% of that one)."], "members": [{"member": "Li", "r²SCAN+rVV10": 0.15, "HSE06+rVV10": 0.14, "rev-vdW-DF2": 0.18, "RPBE": -0.06}, {"member": "Na", "r²SCAN+rVV10": 0.14, "HSE06+rVV10": 0.14, "rev-vdW-DF2": 0.15, "RPBE": -0.02}, {"member": "Al", "r²SCAN+rVV10": 0.33, "HSE06+rVV10": 0.35, "rev-vdW-DF2": 0.35, "RPBE": -0.04}, {"member": "Ti", "r²SCAN+rVV10": 0.94, "HSE06+rVV10": 0.79, "rev-vdW-DF2": 1.01, "RPBE": 0.47}, {"member": "Cr", "r²SCAN+rVV10": 0.28, "HSE06+rVV10": 0.2, "rev-vdW-DF2": 0.27, "RPBE": -0.12}, {"member": "Mn", "r²SCAN+rVV10": 0.16, "HSE06+rVV10": 0.17, "rev-vdW-DF2": 0.16, "RPBE": -0.08}, {"member": "Co", "r²SCAN+rVV10": 0.83, "HSE06+rVV10": 0.32, "rev-vdW-DF2": 0.63, "RPBE": 0.08}, {"member": "Ni", "r²SCAN+rVV10": 0.8, "HSE06+rVV10": 0.33, "rev-vdW-DF2": 1.24, "RPBE": 0.56}, {"member": "Cu", "r²SCAN+rVV10": 0.62, "HSE06+rVV10": 0.28, "rev-vdW-DF2": 0.38, "RPBE": -0.08}, {"member": "Mo", "r²SCAN+rVV10": 0.26, "HSE06+rVV10": 0.24, "rev-vdW-DF2": 0.27, "RPBE": -0.13}, {"member": "Ru", "r²SCAN+rVV10": 1.07, "HSE06+rVV10": 0.98, "rev-vdW-DF2": 1.33, "RPBE": 0.53}, {"member": "Rh", "r²SCAN+rVV10": 1.15, "HSE06+rVV10": 1.09, "rev-vdW-DF2": 1.47, "RPBE": 0.73}, {"member": "Pd", "r²SCAN+rVV10": 1.39, "HSE06+rVV10": 1.08, "rev-vdW-DF2": 1.2, "RPBE": 0.57}, {"member": "Ag", "r²SCAN+rVV10": 0.3, "HSE06+rVV10": 0.19, "rev-vdW-DF2": 0.19, "RPBE": -0.21}, {"member": "In", "r²SCAN+rVV10": 0.33, "HSE06+rVV10": 0.31, "rev-vdW-DF2": 0.3, "RPBE": -0.1}, {"member": "Ta", "r²SCAN+rVV10": 0.91, "HSE06+rVV10": 0.82, "rev-vdW-DF2": 0.8, "RPBE": 0.15}, {"member": "W", "note": "The top is a crossing of two electronic states, and not a smooth saddle. Other functionals would put that crossing elsewhere, so their single points there are probably too low.", "r²SCAN+rVV10": 0.37, "HSE06+rVV10": 0.36, "rev-vdW-DF2": 0.39, "RPBE": -0.09}, {"member": "Ir", "r²SCAN+rVV10": 1.19, "HSE06+rVV10": 1.01, "rev-vdW-DF2": 1.11, "RPBE": 0.36}, {"member": "Pt", "r²SCAN+rVV10": 1.85, "HSE06+rVV10": 1.69, "rev-vdW-DF2": 1.91, "RPBE": 1.14}, {"member": "Au", "r²SCAN+rVV10": 0.58, "HSE06+rVV10": 0.35, "rev-vdW-DF2": 0.4, "RPBE": -0.17}], "agreement": {"margin": 0.1, "all methods": {"on_each_member's_sign": {"agree": 8, "disagree": 4, "too_close_to_tell": 8}, "on_each_pair's_order": {"agree": 105, "disagree": 14, "too_close_to_tell": 71}}, "HSE06+rVV10 against r²SCAN+rVV10": {"on_each_member's_sign": {"agree": 20, "disagree": 0}, "on_each_pair's_order": {"agree": 133, "disagree": 0, "too_close_to_tell": 57}, "mean_difference": -0.141, "mean_absolute_difference_as_percent_of_the_mean_size": 21.0, "mean_absolute_difference_in_changes_between_members_as_percent_of_their_mean_size": 31.7}, "rev-vdW-DF2 against r²SCAN+rVV10": {"on_each_member's_sign": {"agree": 20, "disagree": 0}, "on_each_pair's_order": {"agree": 145, "disagree": 6, "too_close_to_tell": 39}, "mean_difference": 0.0045, "mean_absolute_difference_as_percent_of_the_mean_size": 17.5, "mean_absolute_difference_in_changes_between_members_as_percent_of_their_mean_size": 34.9}, "RPBE against r²SCAN+rVV10": {"on_each_member's_sign": {"agree": 8, "disagree": 4, "too_close_to_tell": 8}, "on_each_pair's_order": {"agree": 119, "disagree": 12, "too_close_to_tell": 59}, "mean_difference": -0.508, "mean_absolute_difference_as_percent_of_the_mean_size": 74.4, "mean_absolute_difference_in_changes_between_members_as_percent_of_their_mean_size": 46.2}}}]}